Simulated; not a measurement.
{"formula": "Hg2AuInS4", "space_group": "I-42m", "property": "plasma frequency and Fermi velocity", "method": {"name": "r²SCAN+rVV10", "program": "The DFT code and BoltzTraP2 26.3.1", "known_error": "In our tests on 28 metals, its plasma frequencies missed the measured ones by 13% in the median and were mostly too high, most of all in the magnets Fe and FeSn, at 1.7 and 2.6 times the measured."}, "notes": ["The remaining notes are on the crystal's structure and ground state.", "The ground state's two gaps alone don't show whether spin–orbit coupling has inverted the bands."], "caution": "Some of these results are doubtful; see the notes after them.", "values": {"plasma_frequency_eV": null, "rms_fermi_velocity_1e5_m_per_s": null, "resistivity_times_mean_free_path_1e-16_ohm_m2": null}, "structure": {"cell": {"a": 5.829, "c": 11.639}, "sites": [["Hg", "4d", 0, 0.5, 0.25], ["Au", "2a", 0, 0, 0], ["In", "2b", 0, 0, 0.5], ["S", "8i", 0.2491, 0.2491, 0.3803]], "relaxed_in": "r²SCAN+rVV10", "starting_structure": "a calculated one from the Alexandria database"}, "ground_state": {"method": "r²SCAN+rVV10", "program": "dft", "energy_above_hull_meV_per_atom": 106, "magnetic_order": "none"}, "notes_on_the_results": {"notes": ["BoltzTraP2 interpolated the bands from 4641 irreducible k-points. The sums over the Fermi surface are at 300 K, without spin–orbit coupling. The plasma frequency is Drude's, unscreened. All electrons are taken to have one mean free path λ, which isn't calculated. Correlations that make electrons heavier are left out. The figures below failed a check, so they are only a guide, and aren't given as values.", "The plasma frequency is 0.20 eV in the ab plane and 0.27 along c, with a root mean square of 0.23. The root-mean-square velocity is 3.22 × 10⁵ m/s. On their own k-mesh, these sums have 0.005 states per eV and atom at the Fermi level.", "The resistivity times λ is 4700 × 10⁻¹⁶ Ω m² in the ab plane and 2500 along c, with a harmonic mean of 3700. A product of over 999 isn't given as a value, since it is only rough, and the k-mesh's noise can make it far too low.", "With under 0.02 states per eV and atom at the Fermi level the sums are unsure, since the k-meshes may miss or misjudge such small pockets of carriers. The valence and conduction bands overlap by next to nothing, if at all, so the number of carriers depends strongly on the temperature.", "The remaining notes are on the crystal's structure and ground state.", "The ground state's bands, in r²SCAN+rVV10, touch or overlap only slightly, and that functional can close a real gap."]}, "run_times": {"this_property": ["r²SCAN+rVV10 single point with band energies (8 atoms, 147 k-points, bands at 46 k-points): 8 s on 4 vCPUs (AMD EPYC).", "r²SCAN+rVV10 single point with band energies, 12 runs (8 atoms, 147 k-points): from 6 s (bands at 105 k-points) to 93 s (bands at 1,590 k-points) on 16 vCPUs, summing to 4.6 min.", "BoltzTraP2, band interpolation and Boltzmann transport, 5 runs (8 atoms, 4 bands): from 2 s (46 irreducible k-points) to 14 s (1,590 irreducible k-points) on 4 vCPUs (AMD EPYC), summing to 23 s.", "BoltzTraP2, band interpolation and Boltzmann transport (8 atoms, 4 bands, 4,641 irreducible k-points): 79 s on 32 vCPUs (AMD EPYC).", "Together these used 2.0 vCPU-hours."]}}